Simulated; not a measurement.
{"formula": "CuNb3O8", "space_group": "P2_1/c", "property": "point defect", "of": {"defect": "W on Nb's site", "site": ["Nb", "4e", 0.2478, 0.7494, 0.4242]}, "method": {"name": "r²SCAN supercell at one k-point, searched from several starting structures in PBEsol, relaxed in VASP, given its energies by single points in our DFT code, corrected for its size, and set against HSE06's band edges", "program": "VASP 6.6.1 for the supercells' structures, with our DFT code for their energies, our DFT code for the band edges and the permittivity, our DFT code for the search for higher spins, and pydefect 0.10.1 for the correction", "known_error": "Twenty donors' levels were 0.15 eV from measured ones on average, but the seven deeper than 0.1 eV were 0.4 off and the worst 1.4; formation energies were 0.5 eV off for Schottky and Frenkel pairs, nearly all in halides, and a like calculation of neutral oxygen vacancies was 0.8 eV off. All those tests but the oxygen vacancies' had VASP's energies for the supercells, and not our DFT code's. For those energies the cells weren't relaxed again in our DFT code, which would usually change the energies only slightly. A capture's relaxation and emission peak are more sensitive to that."}, "notes": ["Charges from +1 to −1 were calculated, in a supercell of 96 atoms whose images lie 9.1 Å apart. There, at one mean-value k-point, away from Γ, VASP relaxed twelve defect structures with PBEsol, and then, with r²SCAN, the best at each charge that the defect held. A relaxation stops, often at its first step in the second functional, once it is predicted to gain under 4 meV more in the first or 8 meV in the second, and that gain is counted. One that runs out of steps may have up to 50 meV left. The size correction (after Kumagai and Oba) uses a static permittivity of 28 to 54 by axis. Of three sites it is on the one that is lowest at a charge of +1, by 0.07 and 0.18 eV in PBEsol. Its other charges were started only there, and on another site its levels may differ.", "Only the nearest neighbours are listed, so longer bonds may be left out.", "Spin–orbit coupling is left out, though it is strong in the 5d shell of W, so any level or spin that involves that shell is less sure.", "The remaining notes are on the crystal's structure and ground state.", "r²SCAN binds monovalent Cu in oxides too weakly against divalent Cu and the metal, by about 0.1 eV for each Cu atom in our test against measurement. So it makes Cu₂O unstable against CuO and Cu, though the real one is stable.", "r²SCAN puts Cu's and Ag's filled d levels too high, so such a compound's gap is typically 0.8 to 1.5 eV too narrow, and can close."], "caution": "Some of these results are doubtful; see the notes after them.", "values": {"host_band_gap_eV": 1.77, "stable_charges": [1, 0], "further_charges_may_be_stable": true, "transition_levels": [{"charges": "+1/0", "above_valence_band_eV": 1.43, "below_conduction_band_eV": 0.35}], "formation_energy_with_fermi_level_at_valence_band_top_eV": {"+1": -0.03, "0": 1.4}, "formation_energy_with_fermi_level_in_mid_gap_eV": 0.86, "growth_for_these_energies": {"favours_the_defect": "most", "chemical_potentials_from_elements_at_0_K_eV": {"W": -4.83, "Nb": -6.26}, "in_equilibrium_with": ["the phases into which the crystal would decompose, in its place", "elemental Cu", "solid CuO from the Materials Project", "solid Nb₂O₅ from the Materials Project", "solid Nb₁₂WO₃₃ from the Materials Project"]}, "unpaired_electrons": {"+1": 0, "0": 1}, "capture_of_a_carrier": {"charge_before": 0, "captures": "hole", "zero_phonon_line_eV": 1.43, "relaxation_energy_eV": 0.22, "mean_phonon_energy_meV": 72, "huang_rhys_factor": null, "classical_barrier_to_nonradiative_capture_eV": null, "emission_peak_if_radiative_eV": 1.21, "emission_width_at_300_K_eV": 0.31}}, "structure": {"cell": {"a": 7.523, "b": 5.047, "c": 15.314, "beta": 107.35}, "sites": [["Cu", "4e", 0.2409, 0.244, 0.0801], ["Nb", "4e", 0.0164, 0.7448, 0.1645], ["Nb", "4e", 0.2478, 0.7494, 0.4242], ["Nb", "4e", 0.4911, 0.2378, 0.3324], ["O", "4e", 0.0032, 0.0692, 0.0987], ["O", "4e", 0.0849, 0.581, 0.7844], ["O", "4e", 0.1475, 0.0734, 0.4527], ["O", "4e", 0.2349, 0.6025, 0.1549], ["O", "4e", 0.2782, 0.0781, 0.8452], ["O", "4e", 0.3507, 0.6028, 0.5387], ["O", "4e", 0.416, 0.0724, 0.2182], ["O", "4e", 0.4585, 0.5737, 0.8995]], "relaxed_in": "r²SCAN", "starting_structure": "a calculated one from the Materials Project"}, "ground_state": {"method": "r²SCAN", "program": "our DFT code", "energy_above_hull_meV_per_atom": 18, "magnetic_order": "none"}, "notes_on_the_results": {"notes": ["Aligned by the mean electrostatic potential, HSE06's valence-band top lies 0.70 eV below r²SCAN's, and its conduction-band bottom 0.24 eV above r²SCAN's, whose gap is 0.84 eV with the supercell's settings. Unless it is said below, a deep level stays put while those edges move, so its depth changes by that edge's shift.", "The formation energies and levels are from single points in our DFT code with r²SCAN, at the same k-point, on the structures that VASP relaxed: the perfect cell's and the defect's at charges of +1, 0 and −1, and also as the trapped electron distorts it. The elements' energies are our DFT code's too, as the chemical potentials are. The structures, the spins, the orbitals that decide which states count and the relaxation that follows a capture are VASP's. So are r²SCAN's own gap and band edges above, and the energy by which the perfect crystal traps a carrier, which therefore compares only roughly with the energies here.", "It isn't clear whether one of its orbitals shifts with a band edge from r²SCAN to HSE06, which leaves its acceptor level (between 1.42 and 1.78 eV above the valence-band top) unsettled.", "At a charge of +1, it has 6 O at 1.80 to 2.18 Å, where Nb had 6 O at 1.85 to 2.29 Å. At a charge of 0, with one unpaired electron and 64% of the atoms' spin on three Nb and one W, it has 6 O at 1.81 to 2.19 Å, where Nb had 6 O at 1.85 to 2.29 Å.", "These energies put the crystal 18 meV per atom above its competing phases of other formulas, which is within the functional's error, so it is taken as level with them, which narrows the chemical potentials' range or fixes them.", "Where a closed shell's last filled and first empty orbitals lay close in energy and were at least partly localised, our DFT code relaxed it in r²SCAN both without spin and as a triplet. For the charge of −1, where they lay 0.06 eV apart, the triplet was then relaxed in VASP too, and there it lies 0.39 eV lower than the closed shell once the spread carriers have moved with the band edges (0.15 eV lower before), and so takes its place. No state with opposed spins and no net moment was sought.", "At a charge of 0 the defect can capture a hole from the valence-band top, which frees 1.43 eV. The atoms then move, by 0.9 amu^½ Å in mass-weighted distance, and give 0.22 eV to phonons, so the emission peaks at 1.21 eV. Of that relaxation, 0.12 eV is the correction for the cell's size, mostly for the ions' polarisation beyond it. The motion and its forces are only those within the cell. By the forces that set off that motion, the phonons' mean energy is 72 meV. That makes the band 0.29 eV wide at half its height in the cold, and 0.31 eV at 300 K. The classical barrier to capture and the Huang–Rhys factor are too sensitive to the small forces that were left on the initial structure to be given. Any error in HSE06's gap passes into these energies. Stiff modes rule the phonons' mean energy, so a Huang–Rhys factor made from it would be a lower bound. This isn't the light of a transition within W's own d or f shells, which wasn't calculated. The hole is taken from its band's edge, though by this method it first traps itself in this crystal, by perhaps 0.16 eV, which would lower the zero-phonon line by as much. In our tests in GaN, this method's emission peaks were 0.15 to 0.9 eV too low.", "Where W has a partly filled d or f shell, its levels are less sure, since r²SCAN misplaces such a shell. At a charge of −1 the extra electrons spread widely from each of the search's usual starting structures that settled in PBEsol, whose conduction band lies too low. A DX centre isn't ruled out.", "These further numbers aren't settled. A state at a charge of −1 isn't counted, since a carrier is too loosely held for this method to be trusted on its energy. If it is counted, then by r²SCAN's own states, at +1, 0 and −1, (0/−1) lies 0.12 eV below the conduction-band bottom. A carrier in a wide orbital is counted from its band edge there, and moves with it from r²SCAN to HSE06. The energy of so spread an electron depends on the cell. At its one k-point, the perfect crystal's lowest empty level lies 0.04 eV above the conduction-band bottom.", "O₂ is taken as no richer than at 1000 K and 1 bar, and all else is at 0 K. With the Fermi level less than 0.03 eV above the valence-band top its energy is below zero, so it would form until it had pushed the Fermi level back."]}, "run_times": {"this_property": ["Our DFT code, r²SCAN single point (48 atoms, 18 k-points): 26 s on 4 vCPUs (AMD EPYC).", "Our DFT code, HSE06 single point with band energies (48 atoms, 32 k-points, bands at 2 k-points): 9.2 min on 32 vCPUs (AMD EPYC).", "Our DFT code, r²SCAN single point with band energies (48 atoms, 36 k-points, bands at 4 k-points): 18 s on 16 vCPUs (AMD EPYC).", "Our DFT code, r²SCAN DFPT Γ-point phonons, permittivity and Born charges with their ground state (48 atoms, 48 k-points, further k-points of its own for the field's response): 11 min on 16 vCPUs (AMD EPYC).", "pydefect, finite-size charge corrections, 27 runs: 2 to 6 s each on 4 vCPUs, summing to 83 s.", "Our DFT code, r²SCAN relaxation of a supercell's atoms, to compare its spins, 2 runs (96 atoms, 1 k-point): 2.0 min (4 steps) and 8.8 min (spin-polarised, 6 steps) on 4 vCPUs (Intel Xeon).", "Our DFT code, r²SCAN single point, 5 runs (96 atoms, 1 k-point): from 34 s to 4.8 min (spin-polarised) on 4 vCPUs (Intel Xeon), summing to 10 min.", "Our DFT code, r²SCAN single point with band energies (48 atoms, 36 k-points, bands at 12 k-points): 57 s on 4 vCPUs (Intel Xeon).", "Its runs, timed or not, include those on the perfect crystal, and any on an element, but not those behind its hull of competing phases."]}}